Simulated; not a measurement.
{"formula": "C13H17BCl2N2", "space_group": "Cc", "property": "relaxed structure and formation energy", "method": {"name": "r²SCAN+rVV10", "program": "dft", "known_error": "On molecular and organic crystals with hydrogen in our tests, none with a Hubbard U, it put 14 formation energies 0.1 eV per atom below their measured enthalpies, and made volumes 5% too small, on average. Its competing phases and elements may have used any of our builds. Put on one zero, their energies agreed within 0.13 meV per atom in nine of ten, but about one magnetic run in fifty ended in another state."}, "notes": ["The hull is built from a list of measured and predicted phases of these elements, in the same method. Most of those were relaxed by a learned potential and then loosely by DFT, which in a few left the potential's cell as it was.", "The formation energy leaves out zero-point energy, which matters with so much hydrogen.", "The cohesive energy is relative to free atoms, and not to free molecules.", "An organic compound can lie far above the hull and still keep, since its bonds change only over high barriers.", "The groups are judged by their atoms' distances, and leave out bonds to metals.", "A label such as C1 counts that element's sites, in the structure's order.", "The formation energy is relative to graphite, H₂ molecules, α-rhombohedral B, N₂ molecules and Cl₂ molecules.", "Our list of phases has no other structure of this formula, so none was compared.", "In a crystal of molecules, the gap in r²SCAN+rVV10 was typically 35 to 45% narrower than by G₀W₀ in our tests."], "structure": {"cell": {"a": 14.963, "b": 7.358, "c": 13.061, "beta": 109.73}, "sites": [["C", "4a", 0, 0.0086, 0], ["C", "4a", 0.0026, 0.1334, 0.6966], ["C", "4a", 0.0186, 0.478, 0.971], ["C", "4a", 0.0774, 0.0404, 0.0939], ["C", "4a", 0.0804, 0.0279, 0.695], ["C", "4a", 0.091, 0.3931, 0.4619], ["C", "4a", 0.1518, 0.1744, 0.3839], ["C", "4a", 0.1777, 0.3478, 0.5337], ["C", "4a", 0.229, 0.4138, 0.645], ["C", "4a", 0.3081, 0.1401, 0.5351], ["C", "4a", 0.4229, 0.4077, 0.0042], ["C", "4a", 0.4249, 0.335, 0.1034], ["C", "4a", 0.4923, 0.1925, 0.7754], ["H", "4a", 0.0006, 0.2342, 0.2073], ["H", "4a", 0.0099, 0.363, 0.9156], ["H", "4a", 0.0029, 0.1922, 0.7728], ["H", "4a", 0.0393, 0.4242, 0.0533], ["H", "4a", 0.1366, 0.1194, 0.0877], ["H", "4a", 0.1904, 0.4745, 0.1656], ["H", "4a", 0.2368, 0.3061, 0.7052], ["H", "4a", 0.2997, 0.464, 0.6526], ["H", "4a", 0.3153, 0.0987, 0.6176], ["H", "4a", 0.3175, 0.0232, 0.4897], ["H", "4a", 0.3607, 0.2437, 0.5364], ["H", "4a", 0.3619, 0.3843, 0.9316], ["H", "4a", 0.3655, 0.2545, 0.1079], ["H", "4a", 0.4306, 0.2444, 0.7929], ["H", "4a", 0.4496, 0.0438, 0.952], ["H", "4a", 0.4814, 0.0484, 0.7556], ["H", "4a", 0.5004, 0.4374, 0.423], ["B", "4a", 0.1661, 0.0151, 0.3054], ["N", "4a", 0.0773, 0.2874, 0.3702], ["N", "4a", 0.2136, 0.2147, 0.4838], ["Cl", "4a", 0.1907, 0.2036, 0.8912], ["Cl", "4a", 0.2785, 0.0791, 0.2747]], "relaxed_in": "r²SCAN+rVV10", "before_relaxation": {"source": "a measured one from the Crystallography Open Database", "space_group": "Cc", "cell": {"a": 15.037, "b": 7.527, "c": 13.162, "beta": 108.43}, "sites": [["C", "4a", 0, 0.0116, 0], ["C", "4a", 0.007, 0.136, 0.6938], ["C", "4a", 0.014, 0.4825, 0.9575], ["C", "4a", 0.0766, 0.043, 0.0897], ["C", "4a", 0.0821, 0.0277, 0.6903], ["C", "4a", 0.0864, 0.3897, 0.4491], ["C", "4a", 0.1486, 0.1731, 0.3746], ["C", "4a", 0.1706, 0.3488, 0.5196], ["C", "4a", 0.2194, 0.4185, 0.6283], ["C", "4a", 0.3019, 0.1436, 0.5234], ["C", "4a", 0.426, 0.4083, 0.006], ["C", "4a", 0.43, 0.3333, 0.1037], ["C", "4a", 0.4904, 0.2043, 0.7661], ["H", "4a", 0.0006, 0.2309, 0.2062], ["H", "4a", 0.0035, 0.3931, 0.9008], ["H", "4a", 0.009, 0.1898, 0.7598], ["H", "4a", 0.0353, 0.4238, 0.0276], ["H", "4a", 0.1267, 0.114, 0.0831], ["H", "4a", 0.1816, 0.487, 0.1455], ["H", "4a", 0.2282, 0.3223, 0.6808], ["H", "4a", 0.2806, 0.4663, 0.6306], ["H", "4a", 0.3061, 0.0991, 0.5947], ["H", "4a", 0.3135, 0.046, 0.4799], ["H", "4a", 0.3488, 0.237, 0.53], ["H", "4a", 0.3733, 0.3888, 0.9443], ["H", "4a", 0.38, 0.2607, 0.109], ["H", "4a", 0.4367, 0.2555, 0.7828], ["H", "4a", 0.4554, 0.046, 0.9498], ["H", "4a", 0.478, 0.079, 0.7466], ["H", "4a", 0.4984, 0.438, 0.4333], ["B", "4a", 0.1665, 0.0169, 0.2973], ["N", "4a", 0.0741, 0.2817, 0.36], ["N", "4a", 0.2081, 0.2164, 0.4719], ["Cl", "4a", 0.1944, 0.1939, 0.8819], ["Cl", "4a", 0.2752, 0.086, 0.2631]]}}, "values": {"formation_energy_eV_per_atom": -0.182, "energy_above_hull_meV_per_atom": 176, "cohesive_energy_eV_per_atom": 4.71, "band_gap_eV": 4.1, "gap_is_direct": true, "least_direct_gap_eV": 4.1, "density_g_per_cm3": 1.39, "volume_Å3_per_atom": 9.67, "magnetic_order": "none", "covalent_groups_of_non_metals_per_formula_unit": {"C13H17BCl2N2": 1}, "dimensions_of_bonding": 0, "is_polar": true, "nearest_neighbours_Å": {"C–H": 1.08, "C–N": 1.35, "C–C": 1.36, "C–B": 1.6, "B–Cl": 1.92}, "neighbours": {"C1, C2, C4, C11 and C12": "1 H at 1.08 to 1.09 Å and 2 C at 1.39 to 1.40 Å (C–C–C 119 to 122°)", "C3 and C9": "3 H at 1.09 Å and 1 C at 1.47 to 1.48 Å", "C5": "2 C at 1.40 Å (117° apart) and 1 B at 1.60 Å", "C6 and C8": "2 C at 1.36 to 1.48 Å and 1 N at 1.38 Å", "C7": "2 N at 1.35 Å (105° apart) and 1 B at 1.62 Å", "C10 and C13": "3 H at 1.08 to 1.09 Å and 1 N at 1.45 Å", "H1, H2, H3, H4, H5, H6, H7, H8, H9, H10, H11, H12, H13, H14, H15, H16 and H17": "1 C at 1.08 to 1.09 Å", "B": "2 C at 1.60 and 1.62 Å (118° apart) and 2 Cl at 1.92 Å", "N1 and N2": "3 C at 1.35 to 1.45 Å", "Cl1 and Cl2": "1 B at 1.92 Å"}, "lowest_mixture_of_other_formulas": [{"formula": "CH4", "space_group": "I-43m", "share_of_atoms": 0.429, "formation_energy_eV_per_atom": -0.258, "structure_is_from": "the Materials Project"}, {"formula": "C", "share_of_atoms": 0.286}, {"formula": "NH4Cl", "space_group": "P-43m", "share_of_atoms": 0.171, "formation_energy_eV_per_atom": -0.706, "structure_is_from": "the Materials Project"}, {"formula": "BNH3Cl3", "space_group": "Pbca", "share_of_atoms": 0.076, "formation_energy_eV_per_atom": -0.949, "structure_is_by_analogy": true}, {"formula": "BN", "space_group": "P6_3/mmc", "share_of_atoms": 0.038, "formation_energy_eV_per_atom": -1.409, "structure_is_from": "the Materials Project"}], "energy_above_that_mixture_meV_per_atom": 176}, "measured": ["Measured at 103 K: a = 15.037 Å, b = 7.527 Å, c = 13.162 Å and β = 108.43° (Chem.Commun., 2015; COD 7116420). The relaxed volume is 4.2% smaller. In the measured cell, the relaxed fractional coordinates put every atom but H within 0.14 Å of its measured place, and every H within 0.29 Å. A measured place of H is often rough, above all where it was found with X-rays, which hardly see H and put it too near the atom that it is bonded to."], "notes_on_the_results": {"notes": ["DFT reaches this structure both by itself and after a learned potential has taken the relaxation's first steps. No distortion of lower symmetry was looked for, except any that an order of spins or orbitals brings, so the crystal may be unstable against one.", "The strongest bonds, judged by their lengths, form separate C₁₃H₁₇BN₂Cl₂ groups, and the shortest contact between those is H–H at 2.19 Å. Between atoms other than H it is C–N at 3.21 Å.", "No moments survive from a start with parallel spins.", "The band gap is direct, at a point near k = (0, 0.47, 0). The valence bands are as high at the zone-boundary point k = (0.5, 0.5, 0), to within 0.01 eV. Here k is in the reciprocal axes of the conventional cell."]}, "run_times": {"relaxation_and_ground_state": ["The learned potential PET-MAD, first guess at the structure, which DFT may not use (70 atoms): 37 s on 4 vCPUs (AMD EPYC).", "r²SCAN+rVV10 single point, 2 runs (70 atoms, 15 k-points, spin-polarised): 16 to 25 s each on 16 vCPUs (Intel Xeon).", "r²SCAN+rVV10 relaxation, 3 runs (70 atoms): from 43 s (15 k-points, 11 steps) to 55 s (15 k-points, 13 steps) on 16 vCPUs (Intel Xeon), summing to 2.4 min.", "r²SCAN+rVV10 single point with band energies, 2 runs (70 atoms, 15 k-points): 30 s (bands at 20 k-points) and 57 s (bands at 53 k-points) on 16 vCPUs (Intel Xeon).", "Together these used 74 vCPU-minutes."]}}